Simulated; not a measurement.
{"formula": "Hf6RhAs2", "space_group": "P-62m", "property": "electric field gradients and quadrupole couplings", "method": {"name": "r²SCAN", "program": "dft", "known_error": "In our tests on 74 crystals, 83 quadrupole couplings of various elements lay typically 10% from the measured ones, and within 25% four times in five, though small ones can be far off."}, "notes": ["The gradients are for atoms at rest. Vzz is the tensor's principal value of largest size. A coupling is the size of eQVzz/h, for the isotope's tabulated quadrupole moment Q (Stone, IAEA, INDC(NDS)-0833, 2021). A site's number counts its element's sites in the structure's order.", "Spin–orbit coupling is left out, which can move the gradients at and beside Hf. In our tests it moved some heavy elements' by next to nothing, and Bi's in Bi₂Se₃ by over half."], "caution": "Some of these results are doubtful; see the notes after them.", "structure": {"cell": {"a": 7.517, "c": 3.537}, "sites": [["Hf", "3f", 0.4105, 0, 0], ["Hf", "3g", 0.7439, 0, 0.5], ["Rh", "1a", 0, 0, 0], ["As", "2d", "1/3", "2/3", 0.5]], "relaxed_in": "r²SCAN", "starting_structure": "a calculated one from the Open Quantum Materials Database"}, "values": {"sites": {"Hf1": {"Vzz_1e21_V_per_m2": -17.6, "asymmetry": 0.77, "isotope": "177Hf", "quadrupole_coupling_size_MHz": 1435, "highest_NQR_line_MHz": 288}, "Hf2": {"Vzz_1e21_V_per_m2": -15.1, "asymmetry": 0.33, "isotope": "177Hf", "quadrupole_coupling_size_MHz": 1231, "highest_NQR_line_MHz": 261}, "Rh": {"Vzz_1e21_V_per_m2": 19.1, "asymmetry": 0.0}, "As": {"Vzz_1e21_V_per_m2": -2.77, "asymmetry": 0.0, "Vzz_axis": "along c", "isotope": "75As", "quadrupole_coupling_size_MHz": 20.9, "highest_NQR_line_MHz": 10.4}}}, "ground_state": {"method": "r²SCAN", "program": "dft", "energy_above_hull_meV_per_atom": 32, "magnetic_order": "none"}, "notes_on_the_results": {"notes": ["By Löwdin's projections, As's p orbital along the axis of Vzz holds 1.27 electrons, and the two across it 1.26 each on average. These counts move charge from anions to cations, so they compare only between sites with like neighbours, and to about 0.03 electron. In our tests an imbalance of under 0.2 electron followed the gradient poorly.", "At Hf1, Hf2 and Rh, a coarser mesh of k-points may change the gradient by up to a quarter, or by 0.04 × 10²¹ V/m² where it is small."]}, "run_times": {"this_property": ["r²SCAN single point with electric field gradients (9 atoms, 2,783 k-points): 36 s on 16 vCPUs (AMD EPYC).", "r²SCAN single point with electric field gradients (9 atoms, 1,458 k-points): 1.8 min on 4 vCPUs (Intel Xeon).", "r²SCAN single point (9 atoms, 686 k-points): 89 s on 4 vCPUs (Intel Xeon).", "Together these used 23 vCPU-minutes."]}}